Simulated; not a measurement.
{"formula": "La2Pd3GaSi4", "space_group": "P-4m2", "property": "orbital make-up of the electronic states", "method": {"name": "r²SCAN, with Löwdin's projections of the states", "program": "our DFT code", "known_error": "In our tests on 61 crystals, our DFT code and VASP agreed within 0.05 eV on a centre and 1 point on a share nine times in ten, but another choice of orbitals often changes a share by 10 to 60% of itself, and typically moves a centre by 0.1 eV, or by 0.3 for an early metal's d and 0.7 for a metal's p."}, "notes": ["Our DFT code projects the states on free atoms' orbitals, made orthogonal by Löwdin's method, and our own script averages over energy, so counts and shares are approximate.", "A shell's centre is the mean energy of the middle 80% of its filled states, over all its element's atoms, and its marks are the means around their 10% and 90% points. Its count includes its share of the bonds, so a formally empty shell has one too.", "Energies are from the Fermi level, and states are counted down to −12 eV, or −17 for La 5d, Ga 4s, Ga 4p and Si 3p. A shell may have gaps between its marks, so its centre is a mean and needn't be a level. Weight in a distant band can pull a mark far out, and the centre too.", "Densities of states are of both spins, and are converged to about 5%, except beside narrow peaks and in dips. Those at the Fermi level are averaged over about 0.1 eV, so beside a steep edge they take in its tail.", "The rest of the states lies in shells that aren't named, such as most elements' outer s, or in no orbital, as between the atoms. Most metals' empty p shells aren't projected on, so their neighbours' counts and shares take in part of that weight.", "The d shell of La is wide enough to take in part of the neighbours' states, so its weight in the filled states and at the Fermi level can be too high.", "The f shell of La is empty in the free atom, so its count is mixed in from other states, and its weight in the filled states and at the Fermi level depends much on the projection."], "values": {"filled_shells": {"La 5d": {"electrons_per_atom": 2.3, "centre_eV": -2.74, "lower_mark_eV": -7.9, "upper_mark_eV": -0.4}, "La 4f": {"electrons_per_atom": 0.2, "centre_eV": -2.0, "lower_mark_eV": -5.7, "upper_mark_eV": -0.2}, "Pd 4d": {"electrons_per_atom": 9.2, "centre_eV": -4.11, "lower_mark_eV": -5.9, "upper_mark_eV": -2.2}, "Ga 4s": {"electrons_per_atom": 1.0, "centre_eV": -7.3, "lower_mark_eV": -10.2, "upper_mark_eV": -2.2}, "Ga 4p": {"electrons_per_atom": 2.1, "centre_eV": -4.27, "lower_mark_eV": -8.8, "upper_mark_eV": -1.2}, "Si 3p": {"electrons_per_atom": 2.8, "centre_eV": -3.4, "lower_mark_eV": -6.8, "upper_mark_eV": -0.8}}, "states_at_the_fermi_level_per_eV_per_atom": 0.33, "mean_states_per_eV_per_atom_in_ranges_from_the_fermi_level": {"−1.5 to 0 eV": 0.47, "−0.3 to 0 eV": 0.34, "0 to 0.3 eV": 0.35, "0 to 1.5 eV": 0.31}, "shares_at_the_fermi_level_percent": {"Si 3p": 33, "La 5d": 30, "Pd 4d": 15, "La 4f": 5, "Ga 4p": 4, "Ga 4s": 2, "the rest": 11}, "states_at_the_fermi_level_per_eV_per_atom_of_its_element": {"La 5d": 0.49, "La 4f": 0.082, "Pd 4d": 0.17, "Ga 4s": 0.061, "Ga 4p": 0.13, "Si 3p": 0.27}}, "structure": {"cell": {"a": 4.262, "c": 10.162}, "sites": [["La", "2g", 0, 0.5, 0.2546], ["Pd", "1a", 0, 0, 0], ["Pd", "2g", 0, 0.5, 0.6185], ["Ga", "1b", 0.5, 0.5, 0], ["Si", "1c", 0.5, 0.5, 0.5], ["Si", "1d", 0, 0, 0.5], ["Si", "2g", 0, 0.5, 0.8613]], "relaxed_in": "r²SCAN", "starting_structure": "a calculated one from the Alexandria database"}, "ground_state": {"method": "r²SCAN", "program": "our DFT code", "energy_above_hull_meV_per_atom": 15, "magnetic_order": "none"}, "notes_on_the_results": {"notes": ["Within 1.5 eV of the Fermi level the density of states, per eV and atom and averaged over about 0.1 eV, is highest (0.71) at −1.30 eV. Within 1.5 eV of the Fermi level it is lowest (0.21) at +1.00 eV."]}, "run_times": {"this_property": ["Our DFT code, r²SCAN single point with density of states (10 atoms, 256 k-points, 1,792-point k-mesh for the density of states): 31 s on 16 vCPUs (AMD EPYC)."]}}